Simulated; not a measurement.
{"formula": "AgPdSn2F11", "space_group": "C2/m", "property": "infrared spectrum", "method": {"name": "r²SCAN, from the harmonic vibrations at Γ and the Born charges, with those charges from Berry phases, and with the electronic permittivity in HSE06", "program": "dft", "known_error": "In our tests of r²SCAN on 200 measured infrared and Raman lines of 41 crystals, half of the frequencies were within 1.6% and nine in ten within 7%, soft ones worst, but no intensity was compared with a measurement; none of those tests was on a magnet."}, "notes": ["In our tests HSE06's electronic permittivity was 5% below the measured one in MnO, and 7 to 25% below PBEsol+U's in four oxides.", "By symmetry, the optical modes are 10Ag + 8Bg, seen in Raman spectra alone; and 9Au + 15Bu, seen in infrared spectra alone.", "Only a few kinds of bond are examined in naming a mode's motion, so it may also stretch others.", "The lines are at their harmonic, transverse frequencies, and a negative one is imaginary. Stability away from Γ wasn't calculated. Intensities are areas, averaged over directions and for a mole of the formula as it's written. A relative one has the largest as 100, and is null where symmetry forbids the line. Brackets give the direction of the field that is absorbed. Only the main shares of the kinetic energy are given.", "The values leave out spin–orbit coupling.", "The remaining notes are on the crystal's structure and ground state.", "r²SCAN can choose the wrong magnetic order, or give one to a crystal that really has none."], "caution": "Some of these results are doubtful; see the notes after them.", "values": {"infrared_active_lines": 24, "strongest_line_cm-1": null, "as_calculated_for_the_unstable_structure": {"strongest_line_cm-1": 466, "its_intensity_km_per_mol": 701, "total_intensity_km_per_mol": 3718, "highest_polar_longitudinal_frequency_cm-1": 664, "lines": [{"frequency_cm-1": -38, "symmetry": "Bg", "relative_intensity": null, "raman_active": true, "kinetic_energy": "F 100%"}, {"frequency_cm-1": 23, "symmetry": "Bu (⊥ b)", "relative_intensity": 2, "raman_active": false, "kinetic_energy": "F 89%"}, {"frequency_cm-1": 40, "symmetry": "Bu (⊥ b)", "relative_intensity": 1, "raman_active": false, "kinetic_energy": "Ag 74%, F 16%"}, {"frequency_cm-1": 71, "symmetry": "Ag", "relative_intensity": null, "raman_active": true, "kinetic_energy": "F 78%, Sn 22%"}, {"frequency_cm-1": 73, "symmetry": "Au (∥ b)", "relative_intensity": 0, "raman_active": false, "kinetic_energy": "F 96%"}, {"frequency_cm-1": 81, "symmetry": "Bg", "relative_intensity": null, "raman_active": true, "kinetic_energy": "F 98%"}, {"frequency_cm-1": 110, "symmetry": "Bu (⊥ b)", "relative_intensity": 2, "raman_active": false, "kinetic_energy": "F 51%, Ag 43%"}, {"frequency_cm-1": 114, "symmetry": "Bu (⊥ b)", "relative_intensity": 1, "raman_active": false, "kinetic_energy": "F 52%, Ag 36%"}, {"frequency_cm-1": 116, "symmetry": "Bg", "relative_intensity": null, "raman_active": true, "kinetic_energy": "F 69%, Sn 31%"}, {"frequency_cm-1": 119, "symmetry": "Au (∥ b)", "relative_intensity": 13, "raman_active": false, "kinetic_energy": "F 51%, Ag 47%"}, {"frequency_cm-1": 125, "symmetry": "Au (∥ b)", "relative_intensity": 0, "raman_active": false, "kinetic_energy": "F 48%, Pd 33%, Ag 19%"}, {"frequency_cm-1": 141, "symmetry": "Bu (⊥ b)", "relative_intensity": 27, "raman_active": false, "kinetic_energy": "F 72%"}, {"frequency_cm-1": 153, "symmetry": "Ag", "relative_intensity": null, "raman_active": true, "kinetic_energy": "F 94%"}, {"frequency_cm-1": 157, "symmetry": "Au (∥ b)", "relative_intensity": 16, "raman_active": false, "kinetic_energy": "F 70%, Pd 21%"}, {"frequency_cm-1": 159, "symmetry": "Ag", "relative_intensity": null, "raman_active": true, "kinetic_energy": "F 79%, Sn 21%"}, {"frequency_cm-1": 161, "symmetry": "Bu (⊥ b)", "relative_intensity": 12, "raman_active": false, "kinetic_energy": "Pd 51%, Sn 30%, F 17%"}, {"frequency_cm-1": 180, "symmetry": "Bg", "relative_intensity": null, "raman_active": true, "kinetic_energy": "F 54%, Sn 46%"}, {"frequency_cm-1": 182, "symmetry": "Bu (⊥ b)", "relative_intensity": 26, "raman_active": false, "kinetic_energy": "Pd 56%, F 40%"}, {"frequency_cm-1": 203, "symmetry": "Ag", "relative_intensity": null, "raman_active": true, "kinetic_energy": "F 57%, Sn 43%"}, {"frequency_cm-1": 205, "symmetry": "Au (∥ b)", "relative_intensity": 0, "raman_active": false, "kinetic_energy": "F 96%"}, {"frequency_cm-1": 211, "symmetry": "Bg", "relative_intensity": null, "raman_active": true, "kinetic_energy": "F 100%"}, {"frequency_cm-1": 220, "symmetry": "Bu (⊥ b)", "relative_intensity": 8, "raman_active": false, "kinetic_energy": "F 91%"}, {"frequency_cm-1": 237, "symmetry": "Bg", "relative_intensity": null, "raman_active": true, "kinetic_energy": "F 96%"}, {"frequency_cm-1": 246, "symmetry": "Au (∥ b)", "relative_intensity": 1, "raman_active": false, "kinetic_energy": "F 36%, Sn 34%, Pd 21%"}, {"frequency_cm-1": 253, "symmetry": "Bu (⊥ b)", "relative_intensity": 23, "raman_active": false, "kinetic_energy": "F 63%, Sn 22%"}, {"frequency_cm-1": 256, "symmetry": "Ag", "relative_intensity": null, "raman_active": true, "kinetic_energy": "Sn 59%, F 41%"}, {"frequency_cm-1": 270, "symmetry": "Bu (⊥ b)", "relative_intensity": 35, "raman_active": false, "kinetic_energy": "F 74%, Pd 16%"}, {"frequency_cm-1": 308, "symmetry": "Ag", "relative_intensity": null, "raman_active": true, "kinetic_energy": "F 71%, Sn 29%"}, {"frequency_cm-1": 330, "symmetry": "Au (∥ b)", "relative_intensity": 29, "raman_active": false, "kinetic_energy": "F 92%"}, {"frequency_cm-1": 362, "symmetry": "Bg", "relative_intensity": null, "raman_active": true, "kinetic_energy": "F 91%", "motion": "stretches Sn–F"}, {"frequency_cm-1": 366, "symmetry": "Bu (⊥ b)", "relative_intensity": 39, "raman_active": false, "kinetic_energy": "F 97%", "motion": "stretches Sn–F"}, {"frequency_cm-1": 383, "symmetry": "Au (∥ b)", "relative_intensity": 29, "raman_active": false, "kinetic_energy": "F 88%"}, {"frequency_cm-1": 456, "symmetry": "Ag", "relative_intensity": null, "raman_active": true, "kinetic_energy": "F 99%", "motion": "stretches Sn–F"}, {"frequency_cm-1": 466, "symmetry": "Au (∥ b)", "relative_intensity": 100, "raman_active": false, "kinetic_energy": "F 91%", "motion": "stretches Sn–F"}, {"frequency_cm-1": 475, "symmetry": "Bu (⊥ b)", "relative_intensity": 7, "raman_active": false, "kinetic_energy": "F 98%", "motion": "stretches Sn–F"}, {"frequency_cm-1": 494, "symmetry": "Bg", "relative_intensity": null, "raman_active": true, "kinetic_energy": "F 93%", "motion": "stretches Sn–F"}, {"frequency_cm-1": 504, "symmetry": "Bu (⊥ b)", "relative_intensity": 40, "raman_active": false, "kinetic_energy": "F 97%", "motion": "stretches Sn–F"}, {"frequency_cm-1": 538, "symmetry": "Ag", "relative_intensity": null, "raman_active": true, "kinetic_energy": "F 98%", "motion": "stretches Sn–F"}, {"frequency_cm-1": 578, "symmetry": "Ag", "relative_intensity": null, "raman_active": true, "kinetic_energy": "F 100%", "motion": "stretches Sn–F"}, {"frequency_cm-1": 584, "symmetry": "Bu (⊥ b)", "relative_intensity": 50, "raman_active": false, "kinetic_energy": "F 96%", "motion": "stretches Sn–F"}, {"frequency_cm-1": 612, "symmetry": "Bu (⊥ b)", "relative_intensity": 67, "raman_active": false, "kinetic_energy": "F 85%, Sn 15%", "motion": "stretches Sn–F"}, {"frequency_cm-1": 614, "symmetry": "Ag", "relative_intensity": null, "raman_active": true, "kinetic_energy": "F 82%, Sn 18%", "motion": "stretches Sn–F"}]}}, "structure": {"cell": {"a": 9.207, "b": 6.917, "c": 7.738, "beta": 114.21}, "sites": [["Ag", "2a", 0, 0, 0], ["Pd", "2c", 0, 0, 0.5], ["Sn", "4i", 0.491, 0, 0.7629], ["F", "2d", 0, 0.5, 0.5], ["F", "4g", 0, 0.336, 0], ["F", "4i", 0.2587, 0, 0.666], ["F", "4i", 0.2802, 0, 0.1246], ["F", "8j", 0.0234, 0.215, 0.3084]], "relaxed_in": "r²SCAN", "starting_structure": "a calculated one from the Open Quantum Materials Database"}, "ground_state": {"method": "r²SCAN", "program": "dft", "energy_above_hull_meV_per_atom": 23, "magnetic_order": "antiferromagnetic"}, "notes_on_the_results": {"notes": ["No line or strength counts as a value, since the structure is unstable.", "The Born charges, as means over directions and each element's atoms, are 1.34 for Ag, 2.44 for Pd, 4.20 for Sn and −1.11 for F. A line's dipole needn't follow from the mean Born charges, since their principal values run from −2.10 to −0.57 for F.", "An imaginary frequency means that in r²SCAN the crystal would distort along that vibration. Moving the atoms along the vibration at 38i cm⁻¹ would lower the space group to P-1.", "The polar mode at 23 cm⁻¹ is so soft that a small error in the forces would move it far.", "The remaining notes are on the crystal's structure and ground state.", "Without a U, the gap in r²SCAN of a compound with moments on an open d shell can be several times too narrow."]}, "run_times": {"this_property": ["r²SCAN finite-difference Γ-point phonons with their ground state, 2 runs (30 atoms, spin-polarised): 17 min (50 k-points) and 82 min (240 k-points) on 16 vCPUs (AMD EPYC).", "r²SCAN single point with Berry-phase polarisation, 28 runs (30 atoms, 144 k-points, spin-polarised): 58 s to 2.6 min each on 16 vCPUs, summing to 45 min.", "HSE06 single point (30 atoms, 24 k-points, spin-polarised): 1.9 min on 16 vCPUs (AMD EPYC).", "HSE06 DFPT permittivity and Born charges with their ground state (30 atoms, 24 k-points, further k-points of its own for the field's response, spin-polarised): 17 min on 32 vCPUs (AMD EPYC).", "Together these used 48 vCPU-hours."]}}